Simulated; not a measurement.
{"formula": "PrFe4P12", "space_group": "Im-3", "property": "the elastic constants, and the bulk, shear and Young's moduli", "method": {"name": "small strains, starting from the crystal as relaxed in r²SCAN", "program": "our DFT code", "run_in": "r²SCAN", "as_run": ["Our DFT code strained the relaxed crystal, in r²SCAN."], "in_general": "The cell is strained slightly along each independent direction, its atoms are relaxed, and the elastic constants are read from the stresses, in the ground state's own method and magnetic order. The moduli are Hill's means for a dense polycrystal at 0 K. They say how a perfect crystal gives at first, and nothing of when it yields or breaks. Our DFT code, VASP or ABINIT gives the forces and stresses, and our own scripts fit the constants to them. Outside our DFT code they also relax the atoms, and they correct VASP's stress for its cutoff.", "caveats": ["Our PAW files hold the 4f electrons of Pr in the core, as those of a trivalent ion, so its 4f moments and levels are left out unless a method treats that shell by name."]}, "notes": ["Our DFT code strained the relaxed crystal, in r²SCAN."], "structure": {"cell": {"a": 7.798}, "sites": [["Pr", "2a", 0, 0, 0], ["Fe", "8c", 0.25, 0.25, 0.25], ["P", "24g", 0, 0.1511, 0.3536]], "relaxed_in": "r²SCAN", "starting_structure": "a measured one from the Crystallography Open Database"}, "values": {"bulk_modulus_in_GPa": 165, "shear_modulus_in_GPa": 130, "Young's_modulus_in_GPa": 308}, "notes_on_the_results": {"notes": ["Elastic constants in GPa (atoms relaxed under strains of about 2%): C₁₁ = 347, C₁₂ = 73.3, C₄₄ = 125.", "A polycrystal, by Hill's mean: bulk modulus 165 GPa, shear modulus 130 GPa, Young's modulus 308 GPa, Poisson's ratio 0.19."]}, "run_times": {"this_calculation": ["Our DFT code, r²SCAN relaxation in a fixed cell for the elastic constants, 2 runs (17 atoms, 10×10×10 k-mesh): 94 s (4 steps) and 4.5 min (5 steps) on 16 vCPUs."]}}